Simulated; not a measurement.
{"formula": "Ba3Al5", "space_group": "P6_3/mmc", "property": "surface energy and work function", "of": {"face": "(1 0 -1 1)", "termination": "half a plane of Ba, with Ba at 0.20 Å and Al at 0.31 Å beneath it as cut"}, "method": {"name": "r²SCAN on a slab", "program": "dft", "known_error": "In our r²SCAN tests, work functions were 0.2 eV too low on average and up to 0.7 (37 faces of 16 crystals), and five elements' mean surface energies within 21% of measurement; compounds' are untested."}, "notes": ["The surface stress is rough: in our test on one face of a metal, it went from 0.8 to 1.9 N/m with the mesh and the thickness.", "The cut leaves half of one plane on each side, and a face that ends in a whole plane can have very different values.", "The cut breaks 29.4 Ba–Al (3.49 to 4.06 Å), 7.4 Ba–Ba (3.68 to 3.96 Å) and 4.2 Al–Al (2.83 Å) bonds per nm², for the two new faces together.", "The slab is bare and stoichiometric. A learned potential (PET-OMat) chose its cut and starting positions, from which r²SCAN relaxed it, with its middle held. A reconstruction may have been missed, and no other thickness was tried."], "structure": {"cell": {"a": 6.041, "c": 14.856}, "sites": [["Ba", "2a", 0, 0, 0], ["Ba", "4f", "1/3", "2/3", 0.126], ["Al", "4f", "1/3", "2/3", 0.616], ["Al", "6h", 0.8439, 0.6878, 0.25]], "relaxed_in": "r²SCAN", "starting_structure": "a calculated one from the Materials Project", "slab": {"atoms": 96, "thickness_A": 14.8, "surface_cell": {"a": 6.04, "b": 31.5, "gamma": 90.0}}}, "values": {"surface_energy_J_per_m2": 0.73, "work_function_eV": 2.32, "tensile_surface_stress_averaged_over_directions_N_per_m": 0.6, "outer_atoms_move_out_from_slab_middle_A": {"Ba": -0.33}}, "ground_state": {"method": "r²SCAN", "program": "dft", "energy_above_hull_meV_per_atom": 4, "magnetic_order": "none"}, "notes_on_the_results": {"notes": ["Another cut of this face gives 0.63 J/m², as the mean of its two sides.", "Another cut of this face gives 0.68 J/m², as the mean of its two sides."]}, "run_times": {"this_property": ["The learned potential PET-OMat, first guess at the structure, which DFT may not use (16 atoms): 11 s on 4 vCPUs (AMD EPYC).", "The learned potential PET-OMat, screening and relaxations of candidate slabs, 3 runs (at most 112 atoms): from 80 s (1 face) to 4.4 min (14 faces) on 16 vCPUs, summing to 8.3 min.", "r²SCAN relaxation in a fixed cell (16 atoms, 36 k-points, cell with vacuum, 4 steps): 19 s on 4 vCPUs (AMD EPYC 9R45).", "r²SCAN relaxation in a fixed cell (32 atoms, 24 k-points, cell with vacuum, 5 steps): 21 s on 16 vCPUs (AMD EPYC).", "r²SCAN single point, 2 runs (16 atoms): 33 s (405 k-points) and 38 s (81 k-points, cell with vacuum) on 4 vCPUs (Intel Xeon).", "r²SCAN single point, 2 runs (32 atoms): 32 s (54 k-points, cell with vacuum) and 39 s (270 k-points) on 16 vCPUs (AMD EPYC).", "r²SCAN relaxation in a fixed cell, 5 runs (cell with vacuum): from 29 s (32 atoms, 18 k-points, 5 steps) to 2.5 min (96 atoms, 12 k-points, 5 steps) on 16 vCPUs (AMD EPYC), summing to 7.0 min.", "r²SCAN single point, 8 runs: from 21 s (16 atoms, 468 k-points) to 1.8 min (96 atoms, 18 k-points, cell with vacuum) on 16 vCPUs (AMD EPYC), summing to 7.5 min.", "Together these used 6.6 vCPU-hours.", "These runs were for 7 cuts of its faces together."]}}